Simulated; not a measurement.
{"formula": "La3IrIn", "space_group": "P2_1/m", "property": "Mössbauer parameters", "of": {"nucleus": "193Ir"}, "method": {"name": "r²SCAN", "program": "dft", "known_error": "These runs use's own PAW data, which differ from the ground state's."}, "notes": ["Spin–orbit coupling is left out, which can move the gradients at and beside Ir and In. In our tests it moved some heavy elements' by next to nothing, and Bi's in Bi₂Se₃ by over half."], "values": {"sites": {"Ir": {"isomer_shift_mm_per_s": 2.96, "quadrupole_splitting_mm_per_s": -6.3, "Vzz_1e21_V_per_m2": -40.7, "asymmetry": 0.14, "Vzz_axis": "at 62° to its shortest bond (to La)"}}}, "structure": {"cell": {"a": 5.977, "b": 7.6, "c": 7.299, "beta": 109.55}, "sites": [["La", "2e", 0.1401, 0.25, 0.139], ["La", "4f", 0.3185, 0.018, 0.7148], ["Ir", "2e", 0.6181, 0.25, 0.0122], ["In", "2e", 0.7972, 0.25, 0.6856]], "relaxed_in": "r²SCAN", "starting_structure": "a calculated one from the Open Quantum Materials Database"}, "ground_state": {"method": "r²SCAN", "program": "dft", "energy_above_hull_meV_per_atom": 24, "magnetic_order": "none"}, "notes_on_the_results": {"notes": ["The parameters are for atoms at rest. Velocities are for the γ ray of 73 keV. The splitting has the sign of eQVzz, for the ground level's tabulated quadrupole moment Q of +751 mb (Stone, IAEA, INDC(NDS)-0833, 2021).", "By Löwdin's projections in the DFT code, Ir's d orbitals hold 8.04 electrons, and dxy + dx²−y² − (dxz + dyz)/2 − dz² is +0.05, with z along the axis of Vzz. These counts move charge from anions to cations, so they compare only between sites with like neighbours, and to about 0.03 electron. A positive imbalance makes Vzz more positive, but uneven p orbitals, which aren't counted, often outweigh it.", "The isomer shift is against Ir metal, from the density at the nucleus by a straight line that is fitted to the measured shifts of 7 sites. So few sites make the known error itself unsure, and five of them are complex ions, which we calculated in salts of our own choice.", "The remaining notes are on the crystal's structure and ground state.", "Another structure of this formula, one from OQMD in space group Cmmm, lies 14 meV per atom below the crystal."]}, "run_times": {"this_property": ["r²SCAN single point with electric field gradients (10 atoms, 1,320 k-points): 1.9 min on 16 vCPUs (Intel Xeon).", "r²SCAN single point with electric field gradients on a coarser k-mesh as a check (10 atoms, 630 k-points): 1.7 min on 4 vCPUs (Intel Xeon).", "r²SCAN single point (10 atoms, 280 k-points): 20 s on 16 vCPUs (Intel Xeon).", "Together these used 43 vCPU-minutes."]}}